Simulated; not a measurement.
{"formula": "Ni9Zn2Al", "space_group": "P4/mmm", "property": "relaxed structure and formation energy", "method": {"name": "r²SCAN", "program": "dft", "known_error": "On magnetic metals in our tests, it missed measured formation enthalpies by 0.08 eV per atom and volumes by 2% on average. Its competing phases and elements may have used any of our builds. Put on one zero, their energies agreed within 0.13 meV per atom in nine of ten, but about one magnetic run in fifty ended in another state."}, "notes": ["A learned potential took the relaxation's first steps, and DFT finished it. No distortion of lower symmetry was looked for, except any that an order of spins or orbitals brings, so the crystal may be unstable against one.", "The hull is built from a list of measured and predicted phases of these elements, in the same method. Most of those were relaxed by a learned potential and then loosely by DFT, which in a few left the potential's cell as it was.", "In our tests the cohesive energies of 22 transition metals missed by 0.4 eV per atom on average, and a compound carries its elements' errors in proportion.", "The states at the Fermi level are averaged over about 0.1 eV.", "A label such as Ni1 counts that element's sites, in the structure's order.", "The formation energy is relative to ferromagnetic fcc Ni, hcp Zn and fcc Al.", "Our list of phases has no other structure of this formula, so none was compared.", "r²SCAN can give a metal moments that are too large, or that the real one lacks, and can choose the wrong order."], "structure": {"cell": {"a": 3.53, "c": 10.598}, "sites": [["Ni", "1a", 0, 0, 0], ["Ni", "2e", 0, 0.5, 0.5], ["Ni", "2g", 0, 0, 0.3329], ["Ni", "4i", 0, 0.5, 0.1659], ["Zn", "2h", 0.5, 0.5, 0.3335], ["Al", "1c", 0.5, 0.5, 0]], "relaxed_in": "r²SCAN", "before_relaxation": {"source": "a calculated one from the Alexandria database", "space_group": "P4/mmm", "cell": {"a": 3.573, "c": 10.729}, "sites": [["Ni", "1a", 0, 0, 0], ["Ni", "2e", 0, 0.5, 0.5], ["Ni", "2g", 0, 0, 0.3327], ["Ni", "4i", 0, 0.5, 0.1653], ["Zn", "2h", 0.5, 0.5, 0.3332], ["Al", "1c", 0.5, 0.5, 0]]}}, "values": {"formation_energy_eV_per_atom": -0.21, "energy_above_hull_meV_per_atom": 16, "cohesive_energy_eV_per_atom": 4.24, "band_gap_eV": 0.0, "states_at_fermi_level_per_eV_per_atom": 0.64, "unenhanced_sommerfeld_coefficient_mJ_per_K2_per_mol_of_atoms": 1.52, "density_g_per_cm3": 8.63, "volume_Å3_per_atom": 11.0, "magnetic_order": "ferromagnetic", "kind_of_order_is_decided_in_this_method": true, "net_moment_μB_per_formula_unit": 3.78, "dimensions_of_bonding": 3, "is_polar": false, "nearest_neighbours_Å": {"Ni–Al": 2.49, "Ni–Ni": 2.49, "Ni–Zn": 2.5}, "neighbours": {"Ni1": "8 Ni at 2.49 Å and 4 Al at 2.50 Å [cuboctahedron]", "Ni2": "4 Zn at 2.50 Å and 8 Ni at 2.50 Å [cuboctahedron]", "Ni3": "4 Zn at 2.50 Å and 8 Ni at 2.50 Å [cuboctahedron]", "Ni4": "8 Ni (2 at 2.49 and 6 at 2.50 Å), 2 Al at 2.49 Å and 2 Zn at 2.50 Å [cuboctahedron]", "Zn": "12 Ni at 2.50 Å [cuboctahedron]", "Al": "12 Ni (8 at 2.49 and 4 at 2.50 Å) [cuboctahedron]"}, "shortest_distances_of_other_pairs_Å": {"Zn–Zn": 3.53, "Al–Al": 3.53, "Zn–Al": 3.53}, "lowest_mixture_of_other_formulas": [{"formula": "Ni3Al", "space_group": "Pm-3m", "share_of_atoms": 0.333, "formation_energy_eV_per_atom": -0.424, "structure_is_from": "the Materials Project"}, {"formula": "NiZn", "space_group": "P4/mmm", "share_of_atoms": 0.333, "formation_energy_eV_per_atom": -0.254, "structure_is_from": "the Materials Project"}, {"formula": "Ni", "share_of_atoms": 0.333}], "energy_above_that_mixture_meV_per_atom": 16}, "notes_on_the_results": {"notes": ["The relaxed crystal is itself among the listed phases, one from Alexandria."]}, "run_times": {"relaxation_and_ground_state": ["The learned potential PET-OMat, first guess at the structure, which DFT may not use (12 atoms): 8 s on 4 vCPUs (AMD EPYC).", "r²SCAN single point, 14 runs (12 atoms): from 11 s (324 k-points, light settings) to 79 s (324 k-points, spin-polarised, light settings) on 4 vCPUs (AMD EPYC), summing to 5.9 min.", "r²SCAN single point, 12 runs (spin-polarised): from 12 s (12 atoms, 726 k-points) to 2.6 min (24 atoms, 192 k-points, light settings) on 16 vCPUs, summing to 8.0 min.", "r²SCAN relaxation, 2 runs (12 atoms, 288 k-points, spin-polarised): 12 s (2 steps) and 14 s (6 steps) on 16 vCPUs (AMD EPYC).", "r²SCAN single point with band energies (12 atoms, 726 k-points, bands at 164 k-points, spin-polarised): 24 s on 16 vCPUs (AMD EPYC).", "Together these used 2.8 vCPU-hours."]}}